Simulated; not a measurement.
{"formula": "SrIrCu2", "space_group": "R-3m", "property": "Bader charges", "method": {"name": "r²SCAN, with Bader's analysis of the density", "program": "our DFT code", "known_error": "In our tests on over 100 crystals, our DFT code's and VASP's mean charges of an element differed by 0.01 e in the median, and by about 0.3 e at most, in perchlorates, where our DFT code's match a calculation with all the electrons."}, "notes": ["A Bader charge is not an oxidation state: in a salt it's usually smaller, and in an alloy it also counts how the atoms share the space.", "Our own script averages the atoms' charges, and gives any maximum of the density on a bond between two like atoms of a non-metal or metalloid to those atoms.", "Electrons between the atoms, as in an electride, count as an atom's unless the density has a maximum there.", "The values leave out spin–orbit coupling."], "structure": {"cell": {"a": 4.251, "c": 15.318}, "sites": [["Sr", "3a", 0, 0, 0], ["Ir", "3b", 0, 0, 0.5], ["Cu", "6c", 0, 0, 0.1896]], "relaxed_in": "r²SCAN", "starting_structure": "a calculated one from the Alexandria database"}, "values": {"mean_charges_e": {"Sr": 1.41, "Ir": -1.1, "Cu": -0.16}, "mean_basin_volumes_Å3": {"Sr": 19.9, "Ir": 28.0, "Cu": 16.0}}, "ground_state": {"method": "r²SCAN", "program": "our DFT code", "energy_above_hull_meV_per_atom": 78, "magnetic_order": "none"}, "run_times": {"this_property": ["Our DFT code, r²SCAN single point with Bader charges (4 atoms, 3,125 k-points): 44 s on 4 vCPUs (Intel Xeon)."]}}